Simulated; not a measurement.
{"formula": "Fe6AlSi", "space_group": "P4/mmm", "property": "vacancy", "of": {"defect": "Fe vacancy", "site": ["Fe", "1b", 0, 0, 0.5], "charge": 0}, "method": {"name": "r²SCAN supercell, relaxed in a fixed cell", "program": "dft", "known_error": "In 25 pure metals the vacancy's energy was 0.3 eV from the measured one on average and up to 1.1 eV off; no alloy or metallic compound was checked, and of magnetic compounds only two oxides, whose O vacancies were 0.3 and 0.9 eV too high."}, "notes": ["It is in a ferromagnetic supercell of 64 atoms that repeats every 10.2 Å.", "In the compound the chemical potential of Fe is at most its element's, and wherever it is lower, the vacancy costs less by as much.", "An element's sites are numbered in the order in which the structure lists them.", "The remaining notes are on the crystal's structure and ground state.", "r²SCAN puts the magnetic metals Cr, Fe and Co too low in energy beside many of their compounds, so one that has been made can seem unstable, most of all where that element is among its competing phases.", "r²SCAN can give a metal moments that are too large, or that the real one lacks, and can choose the wrong order."], "values": {"formation_energy_with_its_atom_put_in_its_element_eV": 1.55, "the_same_with_no_atom_moved_eV": 1.69, "element_as": "ferromagnetic bcc Fe (space group Im-3m)", "change_of_net_moment_muB": -2.0}, "structure": {"cell": {"a": 3.609, "c": 7.251}, "sites": [["Fe", "1a", 0, 0, 0], ["Fe", "1b", 0, 0, 0.5], ["Fe", "4i", 0, 0.5, 0.2554], ["Al", "1c", 0.5, 0.5, 0], ["Si", "1d", 0.5, 0.5, 0.5]], "relaxed_in": "r²SCAN", "starting_structure": "a guess, made by putting other elements into another crystal's structure, and relaxing or resizing it with learned potentials"}, "ground_state": {"method": "r²SCAN", "program": "dft", "energy_above_hull_meV_per_atom": 9, "magnetic_order": "ferromagnetic"}, "notes_on_the_results": {"notes": ["Of the sites that DFT relaxed, the cheapest is Fe2.", "Relaxing moves the nearest atoms: 8 Fe by 0.08 Å inwards; 4 Si by 0.04 Å outwards.", "A learned potential (PET-OMat) gave DFT its first guesses, and found no other low minimum by pushing the atoms around this vacancy. Also relaxed: Fe3, 0.32 eV higher (its largest move is Fe's 0.06 Å); Fe1, 0.50 eV higher (its largest move is Al's 0.09 Å). That comparison is only on the relaxation's coarser k-points."]}, "run_times": {"this_property": ["The learned potential PET-OMat, relaxations of a supercell with a vacancy (63 atoms, 3 defect positions): 31 s on 16 vCPUs (Intel Xeon).", "r²SCAN relaxation in a fixed cell, 4 runs (3×3×3 k-mesh, spin-polarised, 4 steps): from 52 s to 3.8 min (both of those: 63 atoms) on 16 vCPUs (Intel Xeon), summing to 6.8 min.", "r²SCAN single point, 5 runs (spin-polarised): from 17 s (8 atoms, 1,600 k-points) to 3.3 min (63 atoms, 200 k-points) on 16 vCPUs (Intel Xeon), summing to 8.1 min.", "r²SCAN single point (8 atoms, 216 k-points, spin-polarised): 19 s on 4 vCPUs (Intel Xeon).", "Together these used 4.1 vCPU-hours.", "Its runs, timed or not, include those on the perfect crystal, but not any shared ones behind its element's energy."]}}